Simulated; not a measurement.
{"formula": "Pt5PbSi", "space_group": "P4/mmm", "property": "phonon-limited electrical resistivity", "method": {"name": "Harmonic phonons and their coupling to the electrons by linear response in PBEsol, with spin–orbit coupling, and then the Boltzmann equation, whose result our own script scales to the converged plasma energy", "program": "dft", "known_error": "In our tests on 16 heavy metals it gave 0.6 to 1.3 times the measured resistivities, and typically 0.85 times."}, "notes": ["The mesh of phonons stands for a supercell 12 Å wide. The electrons' smearing of 0.4 eV, with which the phonons were calculated, can hide a weak charge-density wave. For the sums over the Fermi surface, the phonons and their coupling were interpolated onto a much denser mesh.", "The resistivity that is given without an axis is the inverse of the conductivity's mean over directions, the mean free path is a mean too, and the plasma energy a root mean square.", "In our tests on 19 superconductors, which were without spin–orbit coupling, λ in PBEsol missed the value inferred from experiment by a factor of 1.4 on average.", "It's in PBEsol since we don't run r²SCAN's linear response with spin–orbit coupling."], "caution": "Some of these results are doubtful; see the notes after them.", "values": {"resistivity_300K_microohm_cm": 33, "resistivity_by_axis_300K_microohm_cm": {"a": 38, "c": 25}, "resistivity_rise_300K_percent_per_K": 0.35, "resistivity_77K_microohm_cm": 6.8, "resistivity_of_8nm_wire_along_best_of_three_axes_300K_microohm_cm": 48, "current_weighted_mean_free_path_300K_nm": 15, "drude_lifetime_300K_fs": 28, "electronic_thermal_conductivity_by_wiedemann_franz_300K_W_per_m_K": 23, "plasma_energy_eV": 2.3, "plasma_energy_by_axis_eV": {"a": 2.1, "c": 2.7}, "root_mean_square_fermi_speed_1e6_m_per_s": 0.43, "states_of_both_spins_at_fermi_level_per_eV_per_atom": 0.18, "electron_phonon_coupling_lambda": 0.17, "transport_electron_phonon_coupling": 0.16, "phonon_energy_below_which_half_of_the_transport_coupling_lies_meV": 9.3, "phonon_energy_below_which_half_of_the_resistivity_at_77K_lies_meV": 8.7}, "structure": {"cell": {"a": 3.994, "c": 7.219}, "sites": [["Pt", "1a", 0, 0, 0], ["Pt", "4i", 0, 0.5, 0.3033], ["Pb", "1c", 0.5, 0.5, 0], ["Si", "1b", 0, 0, 0.5]], "relaxed_in": "r²SCAN", "starting_structure": "a calculated one from the Materials Project"}, "ground_state": {"method": "r²SCAN", "program": "dft", "energy_above_hull_meV_per_atom": 16, "magnetic_order": "none"}, "notes_on_the_results": {"notes": ["The values aren't for the structure given, but for the one to which it relaxes again in PBEsol without spin–orbit coupling, where its volume is 1.6% smaller.", "In μΩ cm, the resistivity is 1207 times the transport coupling, λ_tr, over the square of the plasma energy in eV, times 0.98 for how fully 300 K excites the phonons, and times 0.92 for the rest: the current favours the states that scatter least, and the bands change within kT of the Fermi level. The rise with temperature and the value at 77 K are by Ziman's formula, which at 77 K lay 10 to 80% above the full Boltzmann equation in our tests.", "The wire is a square one along c, the best of three directions at right angles, whose walls scatter every electron diffusely. Wires in other directions may differ: in our two tests on cubic metals, they gave up to 7% more in NiAl, and about twice as much in ReO₃.", "The mean free path isn't scaled to the converged plasma energy, and its convergence with the mesh for the Fermi surface wasn't checked. With an eighth of the points on the mesh for the Fermi surface, the resistivity comes out within 1%, and the wire's differs by 1%. The full mesh's density of states is within 3% of the converged one. The phonons' own mesh wasn't refined. At q = (0.5, 0, 0), q = (0.5, 0, 0.5), q = (0.5, 0.5, 0) and q = (0.5, 0.5, 0.5) in the reciprocal axes of the cell that is given, where a distortion would double the primitive cell, the phonons are merely interpolated, so an instability there could be missed."]}, "run_times": {"this_property": ["PBEsol single point, 2 runs (7 atoms): 4 s (72 k-points) and 12 s (810 k-points) on 4 vCPUs (Intel Xeon).", "PBEsol relaxation (7 atoms, 384 k-points, 5 steps): 7 s on 4 vCPUs (AMD EPYC).", "PBEsol+SOC DFPT electron–phonon coupling with its ground state, Boltzmann resistivity and Eliashberg equations (7 atoms, 486 k-points, 18-point q-mesh, 9,216-point fine k- and q-mesh): 55 min on 60 vCPUs (Intel Xeon).", "Together these used 55 vCPU-hours."]}}